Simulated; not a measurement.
{"formula": "La4ZnIn3", "space_group": "P4/mmm", "property": "optical response and colour of a metal", "method": {"name": "r²SCAN", "program": "dft", "known_error": "In our tests on 21 metals, its reflectance near 633 nm missed the measured one by 4 percentage points in the median, but by 19 to 28 in copper, TiN and AuAl₂, and in an earlier test by 38 in VN."}, "notes": ["The spectrum is that of independent particles, without local fields or spin–orbit coupling. The free electrons' damping isn't calculated, but taken as 0.1 eV. The transitions between bands are smeared by 0.1 eV, and their lifetimes, which would smooth peaks and dips, are left out.", "A reflectance is a flat surface's at normal incidence, and the colour is that of its mirror reflection in daylight. They and ε are means over polarisations. The film is free-standing and has that mean ε, and the sunlight is AM1.5G. The sphere is far smaller than the wavelength, and a value for a range is a mean over photon energy. The dip is the lowest clear local minimum from 390 to 750 nm, and its place is only rough.", "r²SCAN misplaces the f levels of La, so the transitions from or to them are unreliable.", "The lowest plasmon is taken as the first energy at which ε₁ rises through zero with an ε₂ under 2, or under 5 if that zero is sharp. The strongest peak of energy loss can lie far higher. Over 8 eV ε₁ often grazes zero, so the plasmon can be many eV wide, and another zero could have counted. Its energy hasn't been tested against measurement."], "structure": {"cell": {"a": 3.839, "c": 16.189}, "sites": [["La", "2g", 0, 0, 0.1095], ["La", "2g", 0, 0, 0.3698], ["Zn", "1c", 0.5, 0.5, 0], ["In", "1d", 0.5, 0.5, 0.5], ["In", "2h", 0.5, 0.5, 0.2378]], "relaxed_in": "r²SCAN", "starting_structure": "a calculated one from the Alexandria database"}, "values": {"unscreened_plasma_energy_of_free_electrons_eV": 3.12, "least_unscreened_plasma_energy_over_polarisations_eV": 3.03, "polarisation_of_plasmon_and_onset": "none, as they are those of the mean ε", "lowest_plasmon_eV": 11.61, "interband_onset_eV": null, "reflectance_percent": {"450 nm": 58, "550 nm": 64, "633 nm": 57, "650 nm": 57}, "permittivity_at_633_nm": {"ε1": -1.2, "ε2": 25}, "dip_in_reflectance": {"wavelength_nm": 650, "reflectance_percent": 57}, "interband_ε2": {"0.5 eV": 32, "0.75 eV": 37, "1 eV": 37, "1.25 eV": 33, "1.5 eV": 32, "2 eV": 25, "3 eV": 10, "5 eV": 5.9}, "plasmonic_quality_−ε1/ε2_at_633_nm": 0.05, "colour_CIELAB": {"L*": 83, "a*": -5, "b*": 3, "C*": 6}, "sunlight_absorbed_by_an_opaque_piece_percent": 40, "daylight_through_a_10_nm_film_percent": 19, "width_of_hyperbolic_range_eV": 0.0, "absorption_of_a_small_sphere_in_water_um2_per_um3": {"400 to 700 nm": 18, "700 to 1350 nm": 4.4}, "mean_interband_ε2_from_800_to_2500_nm": 35}, "ground_state": {"method": "r²SCAN", "program": "dft", "energy_above_hull_meV_per_atom": 18, "magnetic_order": "none"}, "notes_on_the_results": {"notes": ["The free electrons' plasma energy is 3.12 eV (3.2 across c and 3.0 along c). The mean ε₁ first rises through zero at 0.50 eV, but with an ε₂ of 40 that is too damped to count as a plasmon. The lowest zero that is sharp, or has little loss, is the plasmon at 11.61 eV.", "Up to 8 eV, the mean ε₂ of the transitions between bands has a local peak of 7.4 at 4.7 eV. It is already over 1 at 0.3 eV, the lowest energy that is looked at, so no onset is given. A clear window, in which it stays under 1 just above the plasmon, is looked for only where the plasmon lies under 5 eV.", "At 633 nm, by axis, ε is −2.3 + 27i across c and 1.0 + 20i along c. Depending on the polarisation, it reflects 60% across c and 52% along c, a contrast of 7 points by the unrounded values.", "Between 0.5 and 5 eV, a small sphere of it in water absorbs with its most prominent peak at 4.16 eV, where its cross-section for each volume is 82 μm² per μm³ and ε is −2.5 + 5.0i for the polarisation that absorbs most. The sphere's plasmon needs ε₁ near −3.5 and a small ε₂.", "From 4.36 eV to 4.69 eV, ε₁ is negative for one polarisation and positive for another, and that is the widest of several such stretches. But to count as hyperbolic it has to be larger in size than ε₂ in both, and no such range is 0.05 eV wide. Within that stretch it comes nearest at 4.42 eV, where ε is −0.60 + 5.5i across c and 0.54 + 5.0i along c."]}, "run_times": {"this_property": ["r²SCAN single point with independent-particle optics (8 atoms, 256 k-points, 128-point k-mesh for the optics, 163 bands, k·p interpolation between the k-points): 99 s on 4 vCPUs (AMD EPYC)."]}}